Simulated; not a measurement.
{"formula": "C8H7N3", "space_group": "P2_1/c", "property": "band gap", "method": {"name": "HSE06, without phonons or spin–orbit coupling, but for the values that name the coupling", "program": "dft", "known_error": "In our tests on crystals of molecules or rare-gas atoms, HSE06's gap was 2 to 4.6 eV narrower than our G₀W₀'s and 3.8 narrower than one measured band gap, though 0.3 above one edge of absorption."}, "notes": ["HSE06's band edges were sought on its k-mesh, at points where the ground state's bands lie at or near their edges, and where its own levels pointed to a narrower gap. So a place that symmetry doesn't fix is usually taken from those bands, and is only rough.", "Coordinates of k are in the reciprocal axes of the conventional cell."], "values": {"band_gap_eV": 4.41, "gap_type": "direct", "valence_top_at": "near k = (0, 0.33, 0)", "conduction_bottom_at": "near k = (0, 0.33, 0)", "least_direct_gap_eV": 4.41, "band_gap_with_spin_orbit_eV": 4.41}, "structure": {"cell": {"a": 6.858, "b": 8.997, "c": 10.714, "beta": 93.31}, "sites": [["C", "4e", 0.0553, 0.1557, 0.3644], ["C", "4e", 0.0611, 0.2291, 0.9521], ["C", "4e", 0.0972, 0.708, 0.4754], ["C", "4e", 0.1122, 0.5668, 0.1442], ["C", "4e", 0.2153, 0.1294, 0.2836], ["C", "4e", 0.2691, 0.5052, 0.7275], ["C", "4e", 0.2637, 0.5976, 0.0682], ["C", "4e", 0.4251, 0.0323, 0.1585], ["H", "4e", 0.0947, 0.6193, 0.4065], ["H", "4e", 0.1277, 0.0253, 0.7093], ["H", "4e", 0.1884, 0.1583, 0.9647], ["H", "4e", 0.2067, 0.6139, 0.7384], ["H", "4e", 0.396, 0.5309, 0.0759], ["H", "4e", 0.4452, 0.7419, 0.3731], ["H", "4e", 0.5178, 0.5356, 0.6041], ["N", "4e", 0.2586, 0.7081, 0.9845], ["N", "4e", 0.3304, 0.2416, 0.2501], ["N", "4e", 0.4555, 0.1795, 0.1743]], "relaxed_in": "r²SCAN+rVV10", "starting_structure": "a measured one from the Crystallography Open Database"}, "ground_state": {"method": "r²SCAN+rVV10", "program": "dft", "energy_above_hull_meV_per_atom": 224, "band_gap_eV": 3.62, "magnetic_order": "none"}, "notes_on_the_results": {"notes": ["The valence bands are as high at the zone-boundary point k = (0, 0.5, 0), to within 0.01 eV.", "Spin–orbit coupling doesn't change the gap in r²SCAN on this structure, and so is taken not to change HSE06's."]}, "run_times": {"this_property": ["HSE06 single point with band energies (72 atoms, 12 k-points, bands at 7 k-points): 20 s on 32 vCPUs (AMD EPYC).", "r²SCAN single point, 2 runs (72 atoms): 18 s (16 k-points) and 38 s (72 k-points) on 16 vCPUs (Intel Xeon).", "r²SCAN single point with band energies, 2 runs (72 atoms, 16 k-points): 16 s (bands at 16 k-points) and 35 s (bands at 69 k-points) on 16 vCPUs (Intel Xeon).", "r²SCAN+SOC single point with band energies (72 atoms, 16 k-points, with a search for the band edges over many further k-points): 27 s on 16 vCPUs (AMD EPYC).", "Together these used 46 vCPU-minutes.", "Of these, the runs added for a study of the band edges with spin–orbit coupling (methods run: r²SCAN, r²SCAN+SOC) used 36 vCPU-minutes.", "A calculation may also rest on runs that weren't added for it."]}}